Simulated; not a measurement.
{"series": "Ions by the loss of H from WH₆₋ₙFₙ, in the gas", "what_changes": "the number of H ligands that F replaces, n", "about": "These values are gathered from the members' own records, and the series may have further members that aren't given here. A pair of members is compared in the methods that have both. The methods disagree on it if two put it in opposite orders, each by more than any stated margin, and it's otherwise too close to tell if one is within that margin. Signs are counted likewise. A percentage is null where the mean size is within the margin. Agreement between methods doesn't show that they're right.", "quantities": [{"quantity": "the threshold at 0 K of dissociative attachment, with the electron on what is lost, in eV", "methods_and_checks": ["A threshold is the least energy that an electron has to bring for the parts at rest, with no barrier or resonance calculated, and a negative one means that the step gives out energy. Single points in PySCF, in a triple-zeta basis with diffuse functions (quadruple zeta for CCSD(T)), on ωB97X-D3(BJ) structures, with a shared spin–orbit shift and, unless the value is vertical, zero-point energy. A member may never have been made. Each ion has the lowest form that any start reached. Other isomers weren't searched for, and may lie lower. Thresholds of attachment aren't checked against measurements."], "members": [{"member": "e⁻ + WH6 → WH5 + H⁻", "ωB97M-V": 1.93, "PBE0-D3(BJ)": 2.09, "r²SCAN-D4": 2.04, "B2GP-PLYP-D3(BJ)": 2.18, "CCSD(T)": 2.04}, {"member": "e⁻ + WH2F4 → WHF4 + H⁻", "ωB97M-V": 1.25, "PBE0-D3(BJ)": 1.48, "r²SCAN-D4": 1.58, "B2GP-PLYP-D3(BJ)": 1.53, "CCSD(T)": 1.36}, {"member": "e⁻ + WHF5 → WF5 + H⁻", "ωB97M-V": 1.15, "PBE0-D3(BJ)": 1.38, "r²SCAN-D4": 1.56, "B2GP-PLYP-D3(BJ)": 1.44, "CCSD(T)": 1.27}], "agreement": {"margin": 0.05, "all methods": {"on_each_member's_sign": {"agree": 3, "disagree": 0}, "on_each_pair's_order": {"agree": 2, "disagree": 0, "too_close_to_tell": 1}}, "PBE0-D3(BJ) against ωB97M-V": {"on_each_member's_sign": {"agree": 3, "disagree": 0}, "on_each_pair's_order": {"agree": 3, "disagree": 0}, "mean_difference": 0.207, "mean_absolute_difference_as_percent_of_the_mean_size": 14.3, "mean_absolute_difference_in_changes_between_members_as_percent_of_their_mean_size": 9.0}, "r²SCAN-D4 against ωB97M-V": {"on_each_member's_sign": {"agree": 3, "disagree": 0}, "on_each_pair's_order": {"agree": 2, "disagree": 0, "too_close_to_tell": 1}, "mean_difference": 0.283, "mean_absolute_difference_as_percent_of_the_mean_size": 19.6, "mean_absolute_difference_in_changes_between_members_as_percent_of_their_mean_size": 38.5}, "B2GP-PLYP-D3(BJ) against ωB97M-V": {"on_each_member's_sign": {"agree": 3, "disagree": 0}, "on_each_pair's_order": {"agree": 3, "disagree": 0}, "mean_difference": 0.273, "mean_absolute_difference_as_percent_of_the_mean_size": 18.9, "mean_absolute_difference_in_changes_between_members_as_percent_of_their_mean_size": 5.1}, "CCSD(T) against ωB97M-V": {"on_each_member's_sign": {"agree": 3, "disagree": 0}, "on_each_pair's_order": {"agree": 3, "disagree": 0}, "mean_difference": 0.113, "mean_absolute_difference_as_percent_of_the_mean_size": 7.9, "mean_absolute_difference_in_changes_between_members_as_percent_of_their_mean_size": 1.3}}}, {"quantity": "the threshold at 0 K of dissociative ionisation, in eV", "methods_and_checks": ["A threshold is the least energy that an electron has to bring for the parts at rest, with no barrier or resonance calculated, and a negative one means that the step gives out energy. Single points in PySCF, in a triple-zeta basis with diffuse functions (quadruple zeta for CCSD(T)), on ωB97X-D3(BJ) structures, with a shared spin–orbit shift and, unless the value is vertical, zero-point energy. A member may never have been made. Each ion has the lowest form that any start reached. Other isomers weren't searched for, and may lie lower. The check that follows covers only the members that are marked as within it. On 16 measured thresholds of dissociative ionisation (of halomethanes, three hydrides and three carbonyls), ωB97M-V is off by a mean of 0.25 eV (2.1%), which passes the limit of 3% that was set beforehand, as do its trends."], "members": [{"member": "e⁻ + WH6 → WH5⁺ (rearranged) + H + 2 e⁻", "note": "WH5⁺ has 1 new H–H contact at a bonding distance (0.83 Å). So this value isn't comparable with an intact ion's.", "ωB97M-V": 11.2, "PBE0-D3(BJ)": 11.16, "r²SCAN-D4": 11.29, "B2GP-PLYP-D3(BJ)": 11.22, "CCSD(T)": 11.3}, {"member": "e⁻ + WH2F4 → WHF4⁺ + H + 2 e⁻", "ωB97M-V": 11.06, "PBE0-D3(BJ)": 10.94, "r²SCAN-D4": 10.93, "B2GP-PLYP-D3(BJ)": 10.93, "CCSD(T)": 11.06}, {"member": "e⁻ + WHF5 → WF5⁺ + H + 2 e⁻", "ωB97M-V": 11.09, "PBE0-D3(BJ)": 10.97, "r²SCAN-D4": 10.94, "B2GP-PLYP-D3(BJ)": 10.94, "CCSD(T)": 11.1}], "agreement": {"margin": 0.05, "all methods": {"on_each_member's_sign": {"agree": 3, "disagree": 0}, "on_each_pair's_order": {"agree": 2, "disagree": 0, "too_close_to_tell": 1}}, "PBE0-D3(BJ) against ωB97M-V": {"on_each_member's_sign": {"agree": 3, "disagree": 0}, "on_each_pair's_order": {"agree": 2, "disagree": 0, "too_close_to_tell": 1}, "mean_difference": -0.0933, "mean_absolute_difference_as_percent_of_the_mean_size": 0.8, "mean_absolute_difference_in_changes_between_members_as_percent_of_their_mean_size": 57.1}, "r²SCAN-D4 against ωB97M-V": {"on_each_member's_sign": {"agree": 3, "disagree": 0}, "on_each_pair's_order": {"agree": 2, "disagree": 0, "too_close_to_tell": 1}, "mean_difference": -0.0633, "mean_absolute_difference_as_percent_of_the_mean_size": 1.1, "mean_absolute_difference_in_changes_between_members_as_percent_of_their_mean_size": 171.4}, "B2GP-PLYP-D3(BJ) against ωB97M-V": {"on_each_member's_sign": {"agree": 3, "disagree": 0}, "on_each_pair's_order": {"agree": 2, "disagree": 0, "too_close_to_tell": 1}, "mean_difference": -0.0867, "mean_absolute_difference_as_percent_of_the_mean_size": 0.9, "mean_absolute_difference_in_changes_between_members_as_percent_of_their_mean_size": 121.4}, "CCSD(T) against ωB97M-V": {"on_each_member's_sign": {"agree": 3, "disagree": 0}, "on_each_pair's_order": {"agree": 2, "disagree": 0, "too_close_to_tell": 1}, "mean_difference": 0.0367, "mean_absolute_difference_as_percent_of_the_mean_size": 0.3, "mean_absolute_difference_in_changes_between_members_as_percent_of_their_mean_size": 71.4}}}, {"quantity": "the threshold at 0 K of dissociative attachment, with the electron on what remains, in eV", "methods_and_checks": ["A threshold is the least energy that an electron has to bring for the parts at rest, with no barrier or resonance calculated, and a negative one means that the step gives out energy. Single points in PySCF, in a triple-zeta basis with diffuse functions (quadruple zeta for CCSD(T)), on ωB97X-D3(BJ) structures, with a shared spin–orbit shift and, unless the value is vertical, zero-point energy. A member may never have been made. Each ion has the lowest form that any start reached. Other isomers weren't searched for, and may lie lower. Thresholds of attachment aren't checked against measurements."], "members": [{"member": "e⁻ + WH6 → WH5⁻ + H", "ωB97M-V": 1.2, "PBE0-D3(BJ)": 1.34, "r²SCAN-D4": 1.42, "B2GP-PLYP-D3(BJ)": 1.39, "CCSD(T)": 1.36}, {"member": "e⁻ + WH2F4 → WHF4⁻ + H", "ωB97M-V": -0.36, "PBE0-D3(BJ)": -0.18, "r²SCAN-D4": 0.17, "B2GP-PLYP-D3(BJ)": -0.25, "CCSD(T)": -0.31}, {"member": "e⁻ + WHF5 → WF5⁻ + H", "ωB97M-V": -0.44, "PBE0-D3(BJ)": -0.28, "r²SCAN-D4": 0.11, "B2GP-PLYP-D3(BJ)": -0.33, "CCSD(T)": -0.41}], "agreement": {"margin": 0.05, "all methods": {"on_each_member's_sign": {"agree": 1, "disagree": 2}, "on_each_pair's_order": {"agree": 3, "disagree": 0}}, "PBE0-D3(BJ) against ωB97M-V": {"on_each_member's_sign": {"agree": 3, "disagree": 0}, "on_each_pair's_order": {"agree": 3, "disagree": 0}, "mean_difference": 0.16, "mean_absolute_difference_as_percent_of_the_mean_size": 24.0, "mean_absolute_difference_in_changes_between_members_as_percent_of_their_mean_size": 2.4}, "r²SCAN-D4 against ωB97M-V": {"on_each_member's_sign": {"agree": 1, "disagree": 2}, "on_each_pair's_order": {"agree": 3, "disagree": 0}, "mean_difference": 0.433, "mean_absolute_difference_as_percent_of_the_mean_size": 65.0, "mean_absolute_difference_in_changes_between_members_as_percent_of_their_mean_size": 20.1}, "B2GP-PLYP-D3(BJ) against ωB97M-V": {"on_each_member's_sign": {"agree": 3, "disagree": 0}, "on_each_pair's_order": {"agree": 3, "disagree": 0}, "mean_difference": 0.137, "mean_absolute_difference_as_percent_of_the_mean_size": 20.5, "mean_absolute_difference_in_changes_between_members_as_percent_of_their_mean_size": 4.9}, "CCSD(T) against ωB97M-V": {"on_each_member's_sign": {"agree": 3, "disagree": 0}, "on_each_pair's_order": {"agree": 3, "disagree": 0}, "mean_difference": 0.08, "mean_absolute_difference_as_percent_of_the_mean_size": 12.0, "mean_absolute_difference_in_changes_between_members_as_percent_of_their_mean_size": 7.9}}}]}